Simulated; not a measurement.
{"series": "Capture at the levels of Ca_Hf–Ti_Hf in monoclinic HfO₂", "what_changes": "the charge", "about": "These values are gathered from the members' own records, and the series may have further members that aren't given here. A pair of members is compared in the methods that have both. The methods disagree on it if two put it in opposite orders, each by more than any stated margin, and it's otherwise too close to tell if one is within that margin. Signs are counted likewise. A percentage is null where the mean size is within the margin. Agreement between methods doesn't show that they're right.", "quantities": [{"quantity": "the level above the valence band, in eV", "methods_and_checks": ["DFT, in supercells of 120 to 224 sites, with the screened hybrid HSE06, r²SCAN with 1/ε∞ of exact exchange (DD-r²SCAN), the middle-range hybrid HISS and plain r²SCAN. Each has its own band edges and its own curves, along the line between the two charges' minima. A small v is a vacancy. HSE06's levels passed their lab check, missing 55 measured ones, mostly in Si, Ge and GaN, by 0.13 eV on average (10% of the gap), while HISS's and r²SCAN's failed it. HSE06's differences within a host missed by 0.14 eV, nearly their own mean size, its only three in oxides were about 0.4 eV too shallow, and no gate oxide or silicon nitride was checked."], "members": [{"member": "(+1/0)", "note": "Its own record has further notes. Its +1 is a form that was reached from a neighbouring charge, 0.30 eV (5% of the gap) under the search's, and other members may have such a form uncounted.", "HSE06": 0.71, "HISS": 1.14, "r²SCAN": 0.07}, {"member": "(0/-1)", "note": "-1 is never the stable charge. Its own record has further notes.", "HSE06": 1.52, "DD-r²SCAN": 1.78, "HISS": 2.12, "r²SCAN": 0.45}, {"member": "(-1/-2)", "note": "-1 is never the stable charge.", "HSE06": 1.06, "DD-r²SCAN": 1.51, "HISS": 1.51, "r²SCAN": 0.4}, {"member": "(-2/-3)", "note": "Its own record has further notes.", "HSE06": 4.4, "DD-r²SCAN": 4.72, "HISS": 4.63, "r²SCAN": 3.92}]}, {"quantity": "the mean of the two charges' relaxation energies, in eV", "methods_and_checks": ["DFT, in supercells of 120 to 224 sites, with the screened hybrid HSE06, r²SCAN with 1/ε∞ of exact exchange (DD-r²SCAN), the middle-range hybrid HISS and plain r²SCAN. Each has its own band edges and its own curves, along the line between the two charges' minima. A small v is a vacancy. These missed their lab check: 20 in HSE06, mostly in GaN, were too large by 0.17 eV on average (53% of their mean), as an offset and not a factor, though changes within a host were good to 28%."], "members": [{"member": "(+1/0)", "note": "Its own record has further notes. Its +1 is a form that was reached from a neighbouring charge, 0.30 eV (5% of the gap) under the search's, and other members may have such a form uncounted. HSE06's, DD-r²SCAN's, HISS's and r²SCAN's rest on an extended curve.", "HSE06": 1.34, "DD-r²SCAN": 1.43, "HISS": 1.58}, {"member": "(0/-1)", "note": "-1 is never the stable charge. Its own record has further notes. HSE06's, DD-r²SCAN's and HISS's rest on an extended curve.", "HSE06": 2.92, "DD-r²SCAN": 3.06, "HISS": 3.25, "r²SCAN": 2.27}, {"member": "(-1/-2)", "note": "-1 is never the stable charge. HSE06's, DD-r²SCAN's and r²SCAN's rest on an extended curve.", "HSE06": 1.41, "DD-r²SCAN": 1.42, "HISS": 1.48}, {"member": "(-2/-3)", "note": "Its own record has further notes.", "HSE06": 1.07, "DD-r²SCAN": 1.11, "HISS": 1.19, "r²SCAN": 0.91}]}, {"quantity": "the classical barrier to capturing an electron, in eV, where the level is in the gap and the curves give one under 2.5", "methods_and_checks": ["DFT, in supercells of 120 to 224 sites, with the screened hybrid HSE06, r²SCAN with 1/ε∞ of exact exchange (DD-r²SCAN), the middle-range hybrid HISS and plain r²SCAN. Each has its own band edges and its own curves, along the line between the two charges' minima. A small v is a vacancy. These missed their lab check: half of 16 in HSE06 were 0.12 to 2.3 eV where the measured activation energy is under 0.09, so a high one doesn't show that the real capture is slow."], "members": [{"member": "(+1/0)", "note": "Its own record has further notes. Its +1 is a form that was reached from a neighbouring charge, 0.30 eV (5% of the gap) under the search's, and other members may have such a form uncounted. HSE06's is over 2.5."}, {"member": "(0/-1)", "note": "-1 is never the stable charge. Its own record has further notes. HSE06's and HISS's rest on an extended curve.", "HSE06": 0.01, "HISS": 0.0}, {"member": "(-1/-2)", "note": "-1 is never the stable charge.", "HSE06": 1.32, "DD-r²SCAN": 1.92, "HISS": 1.86, "r²SCAN": 1.53}, {"member": "(-2/-3)", "note": "Its own record has further notes.", "HSE06": 0.01, "DD-r²SCAN": 0.12, "HISS": 0.11, "r²SCAN": 0.02}], "agreement": {"margin": 0.03, "all methods": {"on_each_member's_sign": {"disagree": 0}, "on_each_pair's_order": {"disagree": 0}}, "HISS against HSE06": {"on_each_member's_sign": {"disagree": 0}, "on_each_pair's_order": {"disagree": 0}, "mean_absolute_difference_as_percent_of_the_mean_size": 48.5, "mean_absolute_difference_in_changes_between_members_as_percent_of_their_mean_size": 42.0}, "DD-r²SCAN against HSE06": {"on_each_member's_sign": {"disagree": 0}, "on_each_pair's_order": {"disagree": 0}, "mean_difference": 0.355, "mean_absolute_difference_as_percent_of_the_mean_size": 53.4, "mean_absolute_difference_in_changes_between_members_as_percent_of_their_mean_size": 37.4}, "r²SCAN against HSE06": {"on_each_member's_sign": {"disagree": 0}, "on_each_pair's_order": {"disagree": 0}, "mean_difference": 0.11, "mean_absolute_difference_as_percent_of_the_mean_size": 16.5, "mean_absolute_difference_in_changes_between_members_as_percent_of_their_mean_size": 15.3}}}, {"quantity": "the classical barrier to capturing a hole, in eV, where the level is in the gap and the curves give one under 2.5", "methods_and_checks": ["DFT, in supercells of 120 to 224 sites, with the screened hybrid HSE06, r²SCAN with 1/ε∞ of exact exchange (DD-r²SCAN), the middle-range hybrid HISS and plain r²SCAN. Each has its own band edges and its own curves, along the line between the two charges' minima. A small v is a vacancy. These missed their lab check: half of 16 in HSE06 were 0.12 to 2.3 eV where the measured activation energy is under 0.09, so a high one doesn't show that the real capture is slow."], "members": [{"member": "(+1/0)", "note": "Its own record has further notes. Its +1 is a form that was reached from a neighbouring charge, 0.30 eV (5% of the gap) under the search's, and other members may have such a form uncounted. HSE06's, DD-r²SCAN's, HISS's and r²SCAN's rest on an extended curve.", "HSE06": 0.06, "DD-r²SCAN": 0.01, "HISS": 0.03}, {"member": "(0/-1)", "note": "-1 is never the stable charge. Its own record has further notes. r²SCAN's rests on an extended curve.", "HSE06": 0.23, "DD-r²SCAN": 0.18, "HISS": 0.22}, {"member": "(-1/-2)", "note": "-1 is never the stable charge. HSE06's, DD-r²SCAN's, HISS's and r²SCAN's rest on an extended curve.", "HSE06": 0.01, "DD-r²SCAN": 0.01, "HISS": 0.0, "r²SCAN": 0.08}, {"member": "(-2/-3)", "note": "Its own record has further notes. HSE06's is over 2.5."}]}]}